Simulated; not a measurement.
{"formula": "In5Sn2Bi", "space_group": "Pbam", "property": "plasma frequency and Fermi velocity", "method": {"name": "r²SCAN", "program": "The DFT code and BoltzTraP2 26.3.1", "known_error": "In our tests on 28 metals, its plasma frequencies missed the measured ones by 13% in the median and were mostly too high, most of all in the magnets Fe and FeSn, at 1.7 and 2.6 times the measured."}, "notes": ["BoltzTraP2 interpolated the bands from 3822 irreducible k-points. The sums over the Fermi surface are at 300 K, without spin–orbit coupling. The plasma frequency is Drude's, unscreened. All electrons are taken to have one mean free path λ, which isn't calculated. Correlations that make electrons heavier are left out.", "The remaining notes are on the crystal's structure and ground state.", "r²SCAN puts grey tin, the reference for Sn, about 0.1 eV per atom too far below white tin, the metal (against the real difference in Mehl et al., arXiv:2010.07168). So a metal's formation energy can be about 0.1 eV too high for each Sn atom, as our fit to measured intermetallics also finds, with a wide scatter. That changes its energy above the hull only where elemental Sn is a competing phase."], "caution": "The crystal's structure or ground state is in some doubt; see the notes after the results.", "values": {"plasma_frequency_eV": 5.1, "rms_fermi_velocity_1e5_m_per_s": 8.41, "resistivity_times_mean_free_path_1e-16_ohm_m2": 17.2, "lowest_plasma_frequency_eV": 3.92, "highest_plasma_frequency_eV": 5.81, "resistivity_times_mean_free_path_along_best_axis_1e-16_ohm_m2": 14.6, "resistivity_times_mean_free_path_along_worst_axis_1e-16_ohm_m2": 24.2}, "structure": {"cell": {"a": 7.338, "b": 14.038, "c": 4.511}, "sites": [["In", "2a", 0, 0, 0], ["In", "4g", -0.2015, 0.2934, 0], ["In", "4h", 0.3883, 0.8594, 0.5], ["Sn", "4h", 0.4879, 0.6469, 0.5], ["Bi", "2c", 0, 0.5, 0]], "relaxed_in": "r²SCAN", "starting_structure": "a calculated one from the Alexandria database"}, "ground_state": {"method": "r²SCAN", "program": "dft", "energy_above_hull_meV_per_atom": 86, "magnetic_order": "none"}, "notes_on_the_results": {"notes": ["The plasma frequency is 5.81 eV along b, 5.37 along c and 3.92 along a, with a root mean square of 5.10. On their own k-mesh, these sums have 0.41 states per eV and atom at the Fermi level.", "The resistivity times λ is 14.6 × 10⁻¹⁶ Ω m² along b, 15.4 along c and 24.2 along a, with a harmonic mean of 17.2.", "The remaining notes are on the crystal's structure and ground state.", "The crystal's relaxation moved far from the starting structure."]}, "run_times": {"this_property": ["r²SCAN single point with band energies, 13 runs (16 atoms, 96 k-points): from 22 s (bands at 42 k-points) to 2.8 min (bands at 1,274 k-points) on 16 vCPUs, summing to 17 min.", "BoltzTraP2, band interpolation and Boltzmann transport, 5 runs (16 atoms, 10 bands): from 5 s (42 irreducible k-points) to 27 s (1,425 irreducible k-points) on 4 vCPUs (AMD EPYC), summing to 55 s.", "BoltzTraP2, band interpolation and Boltzmann transport (16 atoms, 10 bands, 3,822 irreducible k-points): 52 s on 32 vCPUs (AMD EPYC).", "Together these used 5.1 vCPU-hours."]}}